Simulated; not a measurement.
{"formula": "YPt7Sn2Ge2", "space_group": "I4/mmm", "property": "plasma frequency and Fermi velocity", "method": {"name": "r²SCAN", "program": "The DFT code and BoltzTraP2 26.3.1", "known_error": "In our tests on 28 metals, its plasma frequencies missed the measured ones by 13% in the median and were mostly too high, most of all in the magnets Fe and FeSn, at 1.7 and 2.6 times the measured."}, "notes": ["BoltzTraP2 interpolated the bands from 1419 irreducible k-points. The sums over the Fermi surface are at 300 K, without spin–orbit coupling. The plasma frequency is Drude's, unscreened. All electrons are taken to have one mean free path λ, which isn't calculated. Correlations that make electrons heavier are left out."], "structure": {"cell": {"a": 3.911, "c": 31.119}, "sites": [["Y", "2a", 0, 0, 0], ["Pt", "2b", 0, 0, 0.5], ["Pt", "4e", 0, 0, 0.3017], ["Pt", "8g", 0, 0.5, 0.0713], ["Sn", "4e", 0, 0, 0.2132], ["Ge", "4e", 0, 0, 0.3799]], "relaxed_in": "r²SCAN", "starting_structure": "a calculated one from the Alexandria database"}, "values": {"plasma_frequency_eV": 4.34, "rms_fermi_velocity_1e5_m_per_s": 6.9, "resistivity_times_mean_free_path_1e-16_ohm_m2": 19.3, "lowest_plasma_frequency_eV": 2.8, "highest_plasma_frequency_eV": 4.93, "resistivity_times_mean_free_path_along_best_axis_1e-16_ohm_m2": 15.1, "resistivity_times_mean_free_path_along_worst_axis_1e-16_ohm_m2": 42.8}, "ground_state": {"method": "r²SCAN", "program": "dft", "energy_above_hull_meV_per_atom": 111, "magnetic_order": "none"}, "notes_on_the_results": {"notes": ["The plasma frequency is 4.93 eV in the ab plane and 2.80 along c, with a root mean square of 4.34. On their own k-mesh, these sums have 0.30 states per eV and atom at the Fermi level.", "The resistivity times λ is 15.1 × 10⁻¹⁶ Ω m² in the ab plane and 42.8 along c, with a harmonic mean of 19.3."]}, "run_times": {"this_property": ["r²SCAN single point with band energies (12 atoms, 200 k-points, bands at 40 k-points): 24 s on 4 vCPUs (AMD EPYC).", "r²SCAN single point with band energies, 9 runs (12 atoms, 200 k-points): from 12 s (bands at 119 k-points) to 55 s (bands at 320 k-points) on 16 vCPUs (Intel Xeon), summing to 4.5 min.", "BoltzTraP2, band interpolation and Boltzmann transport, 5 runs (12 atoms, 8 bands): from 6 s (40 irreducible k-points) to 15 s (1,419 irreducible k-points) on 4 vCPUs (AMD EPYC), summing to 40 s.", "Together these used 76 vCPU-minutes."]}}